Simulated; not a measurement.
{"formula": "Ba7Bi3N2", "space_group": "Cmmm", "property": "Bader charges", "method": {"name": "r²SCAN+rVV10, with Bader's analysis of the density", "program": "our DFT code", "known_error": "In our tests on over 100 crystals, our DFT code's and VASP's mean charges of an element differed by 0.01 e in the median, and by about 0.3 e at most, in perchlorates, where our DFT code's match a calculation with all the electrons."}, "notes": ["Sites are numbered by element in the order of the structure's list, and are given only where an element's atoms differ by 0.05 e or more.", "A Bader charge is not an oxidation state: in a salt it's usually smaller, and in an alloy it also counts how the atoms share the space.", "Our own script averages the atoms' charges, and gives any maximum of the density on a bond between two like atoms of a non-metal or metalloid to those atoms.", "Electrons between the atoms, as in an electride, count as an atom's unless the density has a maximum there.", "The values leave out spin–orbit coupling.", "The remaining notes are on the crystal's structure and ground state.", "r²SCAN+rVV10 can give a metal moments that are too large, or that the real one lacks, and can choose the wrong order."], "caution": "The crystal's structure or ground state is in some doubt; see the notes after the results.", "values": {"mean_charges_e": {"Ba": 1.24, "Bi": -1.77, "N": -1.69}, "charges_of_unlike_sites_e": {"Ba1": 1.26, "Ba2": 1.26, "Ba3": 1.24, "Ba4": 1.2, "Bi1": -1.84, "Bi2": -1.73}, "mean_basin_volumes_Å3": {"Ba": 29.1, "Bi": 57.1, "N": 18.9}}, "structure": {"cell": {"a": 5.639, "b": 28.334, "c": 5.165}, "sites": [["Ba", "2a", 0, 0, 0], ["Ba", "4i", 0, 0.2027, 0], ["Ba", "4i", 0, 0.3999, 0], ["Ba", "4j", 0, 0.1007, 0.5], ["Bi", "2c", 0.5, 0, 0.5], ["Bi", "4j", 0, 0.3122, 0.5], ["N", "4i", 0, 0.1013, 0]], "relaxed_in": "r²SCAN+rVV10", "starting_structure": "a calculated one from the Alexandria database"}, "ground_state": {"method": "r²SCAN+rVV10", "program": "our DFT code", "energy_above_hull_meV_per_atom": 98, "magnetic_order": "antiferromagnetic", "kind_of_order_is_decided_in_this_method": false}, "notes_on_the_results": {"notes": ["The remaining notes are on the crystal's structure and ground state.", "The magnetic order is undecided, since the lowest states are too close to rank with confidence."]}, "run_times": {"this_property": ["Our DFT code, r²SCAN+rVV10 single point with Bader charges (24 atoms, 120 k-points, spin-polarised): 58 s on 16 vCPUs (AMD EPYC)."]}}